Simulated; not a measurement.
{"formula": "Sc4SnGeC2", "space_group": "P-6m2", "property": "plasma frequency and Fermi velocity", "method": {"name": "r²SCAN", "program": "The DFT code and BoltzTraP2 26.3.1", "known_error": "In our tests on 28 metals, its plasma frequencies missed the measured ones by 13% in the median and were mostly too high, most of all in the magnets Fe and FeSn, at 1.7 and 2.6 times the measured."}, "notes": ["BoltzTraP2 interpolated the bands from 735 irreducible k-points. The sums over the Fermi surface are at 300 K, without spin–orbit coupling. The plasma frequency is Drude's, unscreened. All electrons are taken to have one mean free path λ, which isn't calculated. Correlations that make electrons heavier are left out."], "structure": {"cell": {"a": 3.352, "c": 14.347}, "sites": [["Sc", "2g", 0, 0, 0.3462], ["Sc", "2h", "1/3", "2/3", 0.1759], ["Sn", "1a", 0, 0, 0], ["Ge", "1d", "1/3", "2/3", 0.5], ["C", "2i", "2/3", "1/3", 0.2587]], "relaxed_in": "r²SCAN", "starting_structure": "a calculated one from the Open Quantum Materials Database"}, "values": {"plasma_frequency_eV": 4.76, "rms_fermi_velocity_1e5_m_per_s": 8.5, "resistivity_times_mean_free_path_1e-16_ohm_m2": 20.4, "lowest_plasma_frequency_eV": 0.62, "highest_plasma_frequency_eV": 5.82, "resistivity_times_mean_free_path_along_best_axis_1e-16_ohm_m2": 13.7, "resistivity_times_mean_free_path_along_worst_axis_1e-16_ohm_m2": 863}, "ground_state": {"method": "r²SCAN", "program": "dft", "energy_above_hull_meV_per_atom": 14, "magnetic_order": "none"}, "notes_on_the_results": {"notes": ["The plasma frequency is 5.82 eV in the ab plane and 0.62 along c, with a root mean square of 4.76. On their own k-mesh, these sums have 0.21 states per eV and atom at the Fermi level.", "The resistivity times λ is 13.7 × 10⁻¹⁶ Ω m² in the ab plane and 863 along c, with a harmonic mean of 20.4."]}, "run_times": {"this_property": ["r²SCAN single point with band energies, 2 runs (8 atoms, 432 k-points): 17 s (bands at 72 k-points) and 23 s (bands at 132 k-points) on 4 vCPUs (AMD EPYC).", "r²SCAN single point with band energies, 5 runs (8 atoms, 432 k-points): from 10 s (bands at 300 k-points) to 14 s (bands at 320 k-points) on 16 vCPUs (AMD EPYC), summing to 61 s.", "BoltzTraP2, band interpolation and Boltzmann transport, 4 runs (8 atoms, 4 bands): from 7 s (300 irreducible k-points) to 10 s (735 irreducible k-points) on 4 vCPUs (AMD EPYC), summing to 34 s.", "Together these used 21 vCPU-minutes."]}}